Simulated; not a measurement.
{"formula": "Fe3N2", "space_group": "Pbcm", "property": "surface energy and work function", "of": {"face": "(0 0 1)", "terminations": ["Fe, with N at 0.97 Å beneath it as cut", "FeN, with Fe at 2.03 Å beneath it as cut"]}, "method": {"name": "r²SCAN on a slab", "program": "dft", "known_error": "In our r²SCAN tests on four faces of Fe and Ni, work functions were 0.25 to 1.0 eV too low, and Fe's mean surface energy matched measurement; other magnets' are untested."}, "notes": ["The slab was started in the crystal's magnetic order, and no other was tried at the face.", "The surface stress is rough: in our test on one face of a metal, it went from 0.8 to 1.9 N/m with the mesh and the thickness.", "The moments are sizes, for each element's outermost atoms, however deep those lie. Each is within a sphere whose radius is about 0.4 of its atom's shortest bond, so a change in that bond at the face changes the value by that alone.", "The cut breaks 34.1 Fe–Fe (2.70 to 2.82 Å) and 11.4 Fe–N (2.04 Å) bonds per nm², for the two new faces together.", "The slab's two sides differ, so its energy and stress are their means, and any pair of numbers is in the order of the terminations.", "The slab is bare and stoichiometric. A learned potential (PET-OMat) chose its cut and starting positions, from which r²SCAN relaxed it, with its middle held. A reconstruction may have been missed, and no other thickness was tried.", "The remaining notes are on the crystal's structure and ground state.", "r²SCAN can give a metal moments that are too large, or that the real one lacks, and can choose the wrong order."], "caution": "Some of these results are doubtful; see the notes after them.", "structure": {"cell": {"a": 3.086, "b": 5.709, "c": 12.033}, "sites": [["Fe", "4d", 0.2466, 0.0789, 0.25], ["Fe", "8e", 0.2198, 0.1035, 0.5809], ["N", "4c", 0.745, 0.25, 0], ["N", "4d", 0.2666, 0.4069, 0.25]], "relaxed_in": "r²SCAN", "starting_structure": "a calculated one from the Open Quantum Materials Database", "slab": {"atoms": 40, "thickness_A": 12.0, "surface_cell": {"a": 5.71, "b": 6.17, "gamma": 90.0}}}, "values": {"mean_surface_energy_J_per_m2": null, "work_function_eV": [4.07, 3.95], "mean_tensile_surface_stress_averaged_over_directions_N_per_m": -0.9, "outer_atoms_move_out_from_slab_middle_A": [{"Fe": {"least": -0.31, "greatest": -0.06}}, {"Fe": 0.11, "N": -0.11}], "moment_within_spheres_of_topmost_atoms_μB": [{"Fe": 2.71}, {"Fe": 2.8}], "their_moment_within_spheres_in_the_crystal_μB": [{"Fe": 2.94}, {"Fe": 2.61}]}, "ground_state": {"method": "r²SCAN", "program": "dft", "energy_above_hull_meV_per_atom": 155, "magnetic_order": "antiferromagnetic"}, "notes_on_the_results": {"notes": ["Relaxed in a learned potential, the crystal would itself distort in this face's cell. That may have lowered the surface energy by up to 0.16 J/m², so it isn't given as a value. The slab's free planes may have distorted too, so its other values are less sure.", "The remaining notes are on the crystal's structure and ground state.", "The crystal's relaxation began in space group Pnma with 20 atoms in the primitive cell, and didn't keep that symmetry."]}, "run_times": {"this_property": ["The learned potential PET-OMat, first guess at the structure, which DFT may not use (40 atoms): 13 s on 4 vCPUs (AMD EPYC).", "The learned potential PET-OMat, screening and relaxations of candidate slabs, 4 runs: from 5.8 min (at most 96 atoms, 1 face) to 12 min (at most 120 atoms, 2 faces) on 16 vCPUs (AMD EPYC), summing to 34 min.", "r²SCAN relaxation in a fixed cell (120 atoms, 18 k-points, spin-polarised, cell with vacuum, 18 steps): 21 min on 32 vCPUs (AMD EPYC).", "r²SCAN relaxation in a fixed cell, 3 runs (spin-polarised, cell with vacuum): from 12 min (40 atoms, 42 k-points, 11 steps) to 33 min (80 atoms, 18 k-points, 23 steps) on 16 vCPUs, summing to 59 min.", "r²SCAN single point (120 atoms, 36 k-points, spin-polarised, cell with vacuum): 13 min on 32 vCPUs (Intel Xeon).", "r²SCAN single point, 6 runs (spin-polarised): from 1.7 min (40 atoms, 540 k-points) to 6.8 min (80 atoms, 45 k-points, cell with vacuum) on 16 vCPUs (AMD EPYC), summing to 21 min.", "Together these used 48 vCPU-hours.", "These runs were for 4 cuts of its faces together."]}}